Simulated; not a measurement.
{"material": "amorphous Si₆₈Ca₃₂ oxynitride with 54% N", "nominal_atomic_percent": {"Ca": 13.78, "N": 30.75, "O": 26.2, "Si": 29.27}, "how_its_cells_were_made": "The learned potential PET-MAD-S 1.6 cooled 6 melts of about 98 atoms (starting temperature 3600 to 4200 K) at 80 to 93 K/ps, with its pressure corrected to DFT's, to 45% of their starting temperature, and then to 300 K in a few ps. VASP, in r²SCAN+rVV10 without spin, then relaxed each glass's atoms and volume at 0 K. Springs kept the hot anions from pairing. So fast a quench leaves more disorder than a real glass has, and the composition may really crystallise or unmix.", "cell": "Number 1 of 6. One cell's values scatter about the glass's.", "atoms_in_the_cell": {"Ca": 13, "N": 30, "O": 26, "Si": 29}, "structure": {"method": "A learned potential's quench, last relaxed in r²SCAN+rVV10 by our DFT code.", "cubic_cell_side_angstrom": 10.804, "positions_angstrom": {"Ca": [[4.43, 4.05, 7.08], [0.57, 10.59, 8.98], [0.75, 3.77, 6.17], [0.78, 10.33, 4.72], [7.5, 3.46, 4.99], [0.85, 7.86, 1.62], [1.05, 3.03, 9.51], [8.79, 9.13, 6.79], [9.29, 5.54, 3.42], [4.53, 8.44, 1.2], [6.82, 0.01, 4.13], [8.97, 2.48, 1.31], [7.81, 10.15, 10.14]], "N": [[4.23, 10.65, 4.51], [2.32, 1.32, 3.01], [4.3, 7.62, 4.12], [6.87, 10.33, 6.67], [4.58, 8.65, 6.79], [6.56, 5.38, 4.03], [6.82, 8.34, 4.19], [9.08, 9.88, 3.88], [4.89, 2.46, 8.82], [0.53, 9.93, 2.28], [5.65, 6.16, 7.83], [5.93, 1.97, 6.0], [3.43, 10.47, 1.28], [3.05, 6.33, 6.26], [1.57, 6.51, 3.66], [0.26, 6.73, 7.48], [10.43, 1.4, 2.67], [9.71, 4.27, 10.35], [7.53, 6.49, 10.31], [7.93, 4.73, 1.53], [5.95, 6.65, 1.95], [5.46, 3.7, 1.8], [0.14, 1.79, 5.31], [9.7, 9.09, 9.04], [2.86, 4.17, 2.35], [1.0, 3.71, 3.81], [3.0, 6.8, 8.72], [8.61, 6.77, 7.85], [1.18, 1.2, 0.32], [3.51, 2.78, 5.0]], "O": [[10.74, 1.93, 8.01], [7.34, 1.46, 8.62], [6.73, 8.82, 0.71], [6.57, 1.72, 0.28], [4.0, 5.0, 10.71], [5.18, 10.48, 8.78], [7.36, 1.98, 2.85], [9.29, 7.39, 5.11], [8.62, 7.54, 2.27], [3.59, 2.39, 0.45], [5.15, 1.11, 2.57], [8.83, 0.02, 1.15], [10.52, 6.91, 10.35], [10.51, 10.48, 6.76], [2.91, 0.61, 9.4], [9.22, 3.42, 3.67], [2.74, 7.25, 0.6], [1.53, 5.12, 10.35], [7.11, 3.89, 9.72], [1.97, 4.46, 7.82], [0.27, 5.46, 1.72], [2.39, 8.7, 5.15], [8.54, 1.62, 6.38], [3.61, 0.87, 6.95], [6.69, 8.49, 8.6], [9.56, 4.9, 5.85]], "Si": [[10.8, 5.38, 0.07], [9.72, 10.56, 2.46], [1.89, 6.09, 7.59], [4.34, 1.43, 5.56], [3.73, 0.36, 2.81], [8.08, 4.85, 10.65], [6.46, 5.01, 2.32], [1.04, 0.73, 1.93], [3.94, 3.86, 1.08], [2.89, 6.11, 10.29], [10.52, 2.54, 3.89], [8.43, 8.33, 3.81], [2.73, 7.07, 4.71], [7.01, 6.84, 8.62], [2.85, 0.92, 0.24], [6.38, 2.45, 9.57], [2.57, 2.92, 3.63], [7.07, 1.16, 6.99], [4.05, 9.04, 5.17], [5.91, 6.98, 3.75], [1.49, 5.06, 2.85], [5.81, 9.49, 7.63], [7.27, 7.35, 1.05], [9.98, 7.48, 8.84], [9.61, 6.34, 6.5], [10.15, 1.26, 6.65], [6.14, 2.15, 1.85], [4.21, 0.98, 8.47], [4.25, 7.03, 7.44]]}}, "density": {"method": "The volume that VASP's r²SCAN+rVV10 gave after the learned potential's quench.", "known_error": "It was 4% from the measured density (root mean square) in 45 oxide glasses and dense films.", "g_per_cm3": 2.86}, "thermal_conductivity": {"method": "Calculated by the harmonic theory of Allen and Feldman, in r²SCAN+rVV10 without spin, by our plane-wave PAW DFT code. That relaxed the cell's atoms again at its volume, to 0.003 eV/Å, and found its force constants by perturbation theory, at 500 eV and Γ. They were interpolated to 4×4×4 wavevectors, with the long-ranged forces of the Born charges. A mode's diffusivity sums its couplings to the others by the heat flux, and we gave that sum's delta function a Gaussian's standard deviation of 1.5 meV, which is four spacings of the lower half of the modes. The modes have Bose–Einstein statistics, and the structure is frozen at every temperature. Anharmonicity, the long free paths of sound waves, any electrons' heat and a film's interfaces are left out.", "known_error": "It usually reads low, and it failed its check on films. For about 55 bulk oxide glasses at room temperature, it gave a median 0.8 of the measured value, and 0.65 to 1.1 for eight in ten. About a quarter of those were measured as diffusivities, which we multiplied by our own heat capacities. For 19 oxide and nitride films the median was 0.8 too, but that range was 0.5 to 1.6, and it predicted the changes between one laboratory's films no better than assuming none. In–Zn and In–Ga–Zn oxides read 0.45 to 0.75, and no oxide of Hf or Zr could be checked. Other temperatures are nearly unchecked, and the cold values can be much lower still, as Si₃N₄'s was at 100 K.", "at_300_k_w_per_m_k": 0.979, "along_x_y_and_z_at_300_k_w_per_m_k": [0.982, 0.934, 1.02], "by_temperature_w_per_m_k": {"100 K": 0.435, "150 K": 0.644, "200 K": 0.793, "250 K": 0.9, "300 K": 0.979, "400 K": 1.08, "500 K": 1.15, "600 K": 1.19}}, "dielectric_response": {"method": "Perturbation theory in r²SCAN+rVV10 by our DFT code, on a shifted 2×2×2 mesh, with the ions' part from the harmonic modes at Γ. One soft mode can dominate that part in a cell.", "known_error": "These weren't themselves checked against measurements. In 356 oxide cells both constants were a median 2% above those of a method in VASP, whose static constant erred by about 25% against measured oxides. That one was 1.6 to 1.8 times too high for five of nine films with much La or Zr, and only 0.4 to 0.6 of the four highest measured constants, those of Nb₂O₅, SrTa₂O₆, LaLuO₃ and a bismuth borate.", "electronic_dielectric_constant": 3.37, "static_dielectric_constant": 9.62, "mean_born_charges_e": {"Ca": 2.39, "N": -2.3, "O": -1.99, "Si": 3.09}}, "run_times": ["r²SCAN+rVV10 relaxation, perturbation theory with a field and Allen–Feldman sums in our DFT code (98 atoms): 416 s on 16 vCPUs (AMD EPYC)."]}